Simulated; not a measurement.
{"title": "A matched pair for the selective deposition of Co: CoCp(CO)₂, with Hacac as the inhibitor, on Co(0001) and on SiO₂", "precursor": "CoCp(CO)₂ [dicarbonyl(cyclopentadienyl)cobalt]", "inhibitor": "Hacac [acetylacetone (enol)]", "co-reactant": "H₂ [hydrogen]", "series": ["Selective deposition: each precursor, after Hacac [acetylacetone (enol)], on two surfaces. The first is bare Co(0001), and the second is amorphous SiO₂ with 4.1 OH per nm²", "Selective deposition: CoCp(CO)₂ [dicarbonyl(cyclopentadienyl)cobalt], after each inhibitor, on two surfaces. The first is bare Co(0001), and the second is amorphous SiO₂ with 4.1 OH per nm²"], "method": "Plane-wave PAW DFT, on periodic slabs. Learned potentials quenched any glass and proposed the poses and paths, and r²SCAN+rVV10 refined the lowest, so it gives the structures, bond lengths and charges. The other functionals' energies are single points on those structures, with hybrids only where the slab has a gap. A lower pose or path may exist, and only a few sorts of first reaction were searched. On a layer those were up to three sorts at what is left of the surface, and one attack on the inhibitor.", "known_errors": "Such calculations failed our test of whether they predict a measured selectivity. A kinetic rule, which we fixed beforehand, turned their energies into a call of growth on one surface, on the other, or with no selectivity. It was right for 22 of 50 published cases (44%), where always saying “no selectivity” is right for 25. Of the 25 selective cases it got 6 and had 3 backwards, and it called 9 of the other 25 selective. Where all the functionals agreed it was right for 19 of 38. On 24 further cases it got 11, as does that same guess. This tests the slabs, the energies and that rule together, and says nothing of any one energy's accuracy. The simpler comparisons of rates that are given here weren't tested themselves, and neither they nor the methods' agreement should be read as a forecast of whether or where a film grows. Each surface is one small, ideal patch, which is taken to stay as it is. A rate is that of the most reactive site that was found, however scarce, so a face with few such sites can seem as reactive as one with many. Steps, grain boundaries, dirt, later reactions, the precursor's decomposition in the gas and the growth of nuclei are left out, so a ratio of first steps' rates isn't a film's selectivity. This method's transition states missed our check against measurements: r²SCAN+rVV10 put 18 of 19, mostly of small molecules on silicon and metals, lower against the gas than experiments do, and was off by 0.38 eV on average (76% of their mean size, or 3.7 decades in a rate at 250 °C), and rev-vdW-DF2 by 0.30 eV (59%). A second check judged r²SCAN+rVV10's mean errors by pass marks that we fixed beforehand. Its measurements are mostly of small molecules, and its desorptions mostly of weakly bound ones, near 200 K. The 55 free-energy barriers to desorption from metals were 22% off, mostly too high, which passes, but is no better than guessing one value for all (rev-vdW-DF2 was 30% off, mostly too low, and misses). Without Au and Ag r²SCAN+rVV10's error is 32%, which would miss. The 31 on bare oxides and graphite were 18% off, which passes (rev-vdW-DF2 was 29% off, and misses). The 20 prefactors of desorption were 1.5 decades off, mostly too high, which only just passes, but is no better than guessing one value for all. The 16 free-energy barriers to a first reaction on metals were 26% off, mostly too low, which misses (rev-vdW-DF2 was 26% off, mostly too low, and misses). The 14 free-energy barriers to a layer's decomposition on metals were 51% off, mostly too high, which misses, and is no better than guessing one value for all (rev-vdW-DF2 was 50% off, and misses). The worst was four times too high, in a perfect layer that left its fragments no free site, and 3 more layers gave no value. The 10 chances that a precursor reacts at a collision were 4.2 decades off, too high in 8, which misses, and is no better than guessing one value for all (rev-vdW-DF2 was 4.0 decades off, too high in 8, and misses). About half of those references are our estimates from the dose that saturates a face, whereas the calculation is for its best site. The 12 chances that H₂ or CH₄ reacts at a collision with a metal were 1.6 decades off, too high in 12, which passes (rev-vdW-DF2 was 1.0 decades off, too high in 10, and passes). The 43 full layers' densities were 27% off, which misses. On metals the outcome was right for 42 of 43 molecules that react on heating, and 18 of 27 that leave whole, which misses. Another 5 of its slowest cases hadn't ended. No rate was checked for a precursor of Mo, Ru or Hf, on a native oxide, or for any precursor on a layer. The SiO₂ slab isn't in its lowest form. The values here count from the slab as it was prepared, unless they say otherwise.", "definitions": "Energies are electronic ones, in eV, with no zero-point term. A binding energy, a top and a reaction energy count from the surface and the molecule apart, and are negative where they lie lower. A reaction's top is its highest saddle, or what stands in for one, and its products may lie higher still. Its barrier is that top above the whole molecule's bound state, as it's given. No barrier was searched between that state and the gas or a path's start, so the desorption barrier is taken as the binding's size. A reaction's values are those of the site where its path was followed, and its product may lie lower at another. A table of the fastest reaction's rates takes each method's own fastest at each temperature. But on a layer each reaction's way in from the gas was followed too, and gives the top where it's the harder step. A layer's loss counts from the intact layer, with any co-reactant apart. It's that of one of the better-held molecules, so a weaker one may go sooner, and the last ones later. A method that has no value for it is given r²SCAN+rVV10's in the fates. Those and the uptakes are a freshly dosed layer's, before any co-reactant. A star marks what is bound to the surface, and ·H a molecule or ligand that has taken up a hydrogen.", "rates": {"about": "Rates are by transition-state theory, from each named method's energies on r²SCAN+rVV10's structures, with a value for each temperature. The spread is the range of the methods' logarithms. rev-vdW-DF2 and optB88-vdW are close kin, so their agreement shows little. Gases are ideal, with their translation, rigid rotation, symmetry number and spin. Calculated vibrations are r²SCAN+rVV10's harmonic ones, of the whole molecule and of the surface's light atoms that it engages. A small imaginary one counts as real, and any under 50 cm⁻¹ is raised to that. Estimated vibrations come from a rule of ours, which turns a gas's rigid motions into soft vibrations and is fitted to calculated ones, so their prefactors are only typical ones. On 919 calculated states, most of them outside that fit, it misses the free energy's thermal part by 12% on average (about 13-fold in a rate at 280 °C), and by far more with bulky ligands, so it's shifted to match a like calculated state where there is one. For a bulky precursor that is bonded or reacting on an insulator's layer, that shift instead comes from fits of ours to how tightly its structure is held, made on about 4,000 calculated states. With each face left out in turn, they miss those states' thermal part by 5% on average (about threefold in a rate at 250 °C). They're less sure in the most crowded states, and at a top that is no saddle. On a conductor's layer the same fits are used, and are less sure, since they were made on insulators. They're corrected there by half of their mean miss on the clean face, for that precursor or else for others. Every site is taken to cover 0.2 nm², to match the calculated one, to ignore its neighbours and to trap each molecule that strikes it while it's empty. Desorption follows from that by detailed balance. “At once” marks a constant over kT/h, about 10¹³ s⁻¹, where this theory fails and no spread is given. A reaction's rate is how fast an unreacted site is converted for good, if that were its only reaction. A product can fall back until its by-product leaves, or until a further step uses it up, which is assumed to take a second. Only the time that a site spends unreacted is counted, so a rate can exceed that step's. A layer's group that leaves as a molecule counts as lost only once it's in the gas. An H atom that splits off an arriving molecule on a metal is assumed not to return. The rate includes the wait for a molecule, so it can't exceed the collisions, and methods that all reach that limit may still differ on the barrier. Tunnelling, other conformers and a weakly bound molecule's free gliding are left out, so the spread isn't the whole error. These are single steps on an ideal face, and not rates of growth.", "celsius": [150, 250, 350], "pressures_Pa": {"precursor": 10, "inhibitor": 100, "co-reactant": 100}}, "surfaces": {"Co(0001)": {"is": "bare Co(0001)", "work_function_eV": {"r²SCAN+rVV10": 5.11}}, "SiO₂": {"is": "amorphous SiO₂ with 4.1 OH per nm²", "note": "This is one patch of 1.5 nm² of one glass, whose sites differ from each other and from other patches'. It has strained small rings, and hollows about 5 Å deep.", "slab's_band_edges_from_the_vacuum_eV": {"r²SCAN+rVV10": {"highest_filled": -8.15, "lowest_empty": -1.93}, "HSE06-D3(BJ)": {"highest_filled": -9.09, "lowest_empty": -1.75}}}}, "precursor_on_the_clean_surfaces": {"Co(0001)": {"cell": "0.84 nm², 64 atoms before the gas, 3×3 k-points and 540 eV", "whole_molecule": {"held_by": "6 bonds between its C and the face's Co, 3 bonds between its Co and the face's Co and 2 bonds between its O and the face's Co", "shortest_distances_Å": {"its C to the face's Co": 2.03, "its Co to the face's Co": 2.49, "its O to the face's Co": 2.12}, "its_most_stretched_bond": "Co–C, by 9%", "bader_charge_of_the_bound_molecule_e": -1.04, "binding_energy_eV": {"r²SCAN+rVV10": -2.72, "rev-vdW-DF2": -2.54, "optB88-vdW": -2.44, "spread": "0.28 eV (10%)"}, "vibrations": "calculated", "desorption": {"log10_prefactor_per_second_at_250_C": 18.9, "log10_rate_constant_per_second": {"r²SCAN+rVV10": [-13.2, -7.0, -2.9], "rev-vdW-DF2": [-5.3, -1.5], "optB88-vdW": [-9.9, -4.4, -0.7]}}}, "fastest_reaction_by_r²SCAN+rVV10_at_250_C": {"equation": "CoCp(CO)₂ → Co(C₅H₅)(CO)* + CO*", "sort": "scission of its Co–CO bond", "lengths_at_its_top_Å": {"Co–C, parting": 2.41}, "bader_charge_of_the_gas's_atoms_at_its_end_e": -0.78, "reaction_energy_eV": {"r²SCAN+rVV10": -3.14, "rev-vdW-DF2": -2.72, "optB88-vdW": -2.74, "spread": "0.42 eV (13%)"}, "vibrations": "calculated and estimated", "log10_prefactor_per_second_at_250_C": 13.3}, "other_reactions": [{"equation": "CoCp(CO)₂ → Co(CO)₂* + C₅H₅*", "doubts": ["Some of these results are doubtful; see the notes after them."], "r²SCAN+rVV10": {"reaction_energy_eV": -2.86}, "notes_on_the_results": {"doubts": ["At 250 °C its product mostly falls back.", "Its top has no imaginary vibration among the atoms that were moved, so it's very flat, or needs more of the face to move.", "One of its bonds parts where no saddle was located, so its saddle is that of another stage."]}}, {"equation": "CoCp(CO)₂ → C₇H₄CoO₂* + H*, by C–H scission", "doubts": ["Some of these results are doubtful; see the notes after them."], "r²SCAN+rVV10": {"reaction_energy_eV": -2.42}, "notes_on_the_results": {"doubts": ["In its product's settled form a further bond (Co–C) is 50% longer than in the gas, and so has all but parted.", "Its reaction energy is that of a lower form of the product, to which no way was calculated."]}}]}, "SiO₂": {"whole_molecule": {"held_by": "1 hydrogen bond between its O and the face's H", "shortest_distances_Å": {"its O to the face's H": 2.02}, "bader_charge_of_the_bound_molecule_e": 0.07, "binding_energy_eV": {"r²SCAN+rVV10": -0.98, "rev-vdW-DF2": -0.83, "optB88-vdW": -1.13, "HSE06-D3(BJ)": -0.95, "ωB97M-V": -1.0, "spread": "0.30 eV (31%)"}, "vibrations": "calculated", "desorption": {"log10_prefactor_per_second_at_250_C": 17.5, "log10_rate_constant_per_second": {"r²SCAN+rVV10": [7.2, 9.2, 10.5], "rev-vdW-DF2": [9.1, 10.7, 11.8], "optB88-vdW": [5.5, 7.8, 9.3], "HSE06-D3(BJ)": [7.6, 9.5, 10.8], "ωB97M-V": [7.0, 9.1, 10.4], "spread": [3.6, 2.9, 2.5]}}}, "fastest_reaction_by_r²SCAN+rVV10_at_250_C": {"equation": "O–H* + CoCp(CO)₂ → O–Co(CO)₂* + CpH", "doubts": ["Some of these results are doubtful; see the notes after them."], "sort": "exchange of its C₅H₅ with the face's O–H", "lengths_at_its_top_Å": {"O–H, parting": 3.62, "H–C, forming": 1.1, "Co–O, forming": 2.19}, "vibrations": "calculated", "log10_prefactor_per_second_at_250_C": 13.1, "notes_on_the_results": {"doubts": ["Another proposed path, which might be lower, came to nothing in DFT."]}}, "other_reactions": [{"equation": "CoCp(CO)₂ → Co(C₅H₅)(CO)* + CO"}]}}, "inhibitor_on_the_clean_surfaces": {"Co(0001)": {"cell": "0.84 nm², 64 atoms before the gas, 3×3 k-points and 540 eV", "whole_molecule": {"held_by": "4 bonds between its C and the face's Co and 2 bonds between its O and the face's Co", "shortest_distances_Å": {"its C to the face's Co": 1.98, "its O to the face's Co": 2.07}, "its_most_stretched_bond": "C–O, by 9%", "bader_charge_of_the_bound_molecule_e": -0.74, "binding_energy_eV": {"r²SCAN+rVV10": -1.35, "rev-vdW-DF2": -1.01, "optB88-vdW": -1.0, "spread": "0.35 eV (26%)"}, "vibrations": "calculated", "desorption": {"log10_prefactor_per_second_at_250_C": 19.0, "log10_rate_constant_per_second": {"r²SCAN+rVV10": [3.4, 6.4, 8.4], "rev-vdW-DF2": [7.5, 9.7, 11.2], "optB88-vdW": [7.6, 9.8, 11.2], "spread": [4.2, 3.4, 2.8]}}}, "fastest_reaction_by_r²SCAN+rVV10_at_250_C": {"equation": "Hacac → C₅H₇O₂* + H*, by C–H scission", "doubts": ["Some of these results are doubtful; see the notes after them."], "sort": "scission of one of its C–H bonds", "lengths_at_its_top_Å": {"C–H, parting": 1.49}, "bader_charge_of_the_gas's_atoms_at_its_end_e": -1.11, "vibrations": "calculated", "log10_prefactor_per_second_at_250_C": 12.4, "notes_on_the_results": {"doubts": ["By r²SCAN+rVV10 at 250 °C its H could return within a second, so its rate holds only if that H is carried off.", "Its reaction energy is that of a lower form of the product, to which no way was calculated."]}}, "other_reactions": [{"equation": "Hacac → acac* + H*, by O–H scission"}]}, "SiO₂": {"whole_molecule": {"held_by": "1 hydrogen bond between its O and the face's H", "shortest_distances_Å": {"its O to the face's H": 1.67}, "bader_charge_of_the_bound_molecule_e": 0.05, "binding_energy_eV": {"r²SCAN+rVV10": -1.15, "rev-vdW-DF2": -1.07, "optB88-vdW": -1.32, "HSE06-D3(BJ)": -1.18, "ωB97M-V": -1.15, "spread": "0.25 eV (22%)"}, "vibrations": "calculated", "desorption": {"log10_prefactor_per_second_at_250_C": 18.1, "log10_rate_constant_per_second": {"r²SCAN+rVV10": [5.5, 7.9, 9.5], "rev-vdW-DF2": [6.5, 8.7, 10.2], "optB88-vdW": [3.5, 6.3, 8.2], "HSE06-D3(BJ)": [5.1, 7.6, 9.3], "ωB97M-V": [5.5, 7.9, 9.6], "spread": [3.0, 2.4, 2.0]}}}, "fastest_reaction_by_r²SCAN+rVV10_at_250_C": {"equation": "OH* + Hacac → acac* + H₂O", "doubts": ["Some of these results are doubtful; see the notes after them."], "sort": "condensation of its O–H with the face's O–H group", "lengths_at_its_top_Å": {"O–H, parting": 1.37, "Si–O, parting": 1.82, "H–O, forming": 1.07, "Si–O, forming": 1.77}, "desorption_barrier_of_the_by_product_eV": {"r²SCAN+rVV10": 0.53, "rev-vdW-DF2": 0.36, "optB88-vdW": 0.45, "HSE06-D3(BJ)": 0.33, "ωB97M-V": 0.49, "spread": "0.20 eV (38%)"}, "vibrations": "calculated", "log10_prefactor_per_second_at_250_C": 11.8, "notes_on_the_results": {"doubts": ["A stretch of its way has no located saddle, and a higher one may lie there."]}}, "other_reactions": [{"equation": "Hacac → acac* + H*, by O–H scission, opening one of the face's Si–O bonds", "notes_on_the_results": {"doubts": ["At 250 °C its product mostly falls back."]}}]}}, "inhibitor_layers": {"Co(0001)": {"form": "a layer of C₅H₇O₂ from Hacac, held by C–Co and O–Co bonds (Hacac → C₅H₇O₂* + ½ H₂)", "molecules_in_the_cell": 4, "molecules_per_nm2": 2.7, "height_Å": 4.0, "bonds_to_the_face": {"C–Co": {"for_each_molecule": 3.0}, "O–Co": {"for_each_molecule": 4.5, "mean_Å": 2.06}}, "share_of_the_face_hidden_from_above": 0.92, "widest_opening_from_above_Å": 1.2, "widest_opening_with_one_missing_Å": 4.4, "energy_of_adding_the_first_eV": {"r²SCAN+rVV10": -1.78, "rev-vdW-DF2": -1.13, "optB88-vdW": -1.17, "spread": "0.65 eV (37%)"}, "loss_by_H₂": {"equation": "C₅H₇O₂* + H₂ → Hacac + H*", "doubts": ["Some of these results are doubtful; see the notes after them."], "reaction_energy_with_the_by_product_in_the_gas_eV": {"r²SCAN+rVV10": 0.65, "rev-vdW-DF2": 0.42, "optB88-vdW": 0.58, "spread": "0.23 eV (35%)"}, "vibrations": "calculated", "log10_rate_per_molecule_per_second": {"r²SCAN+rVV10": [-9.9, -7.3, -5.5], "rev-vdW-DF2": [-8.4, -6.0, -4.5], "optB88-vdW": [-9.5, -6.9, -5.2], "spread": [1.5, 1.3, 1.0]}, "notes_on_the_results": {"doubts": ["The layer is crowded, in that its weakest molecule gains 0.7 eV less than a lone one in r²SCAN+rVV10. Any one molecule's loss can relieve that, so a fast loss may only thin the layer."]}}}, "SiO₂": {"doubts": ["Some of these results are doubtful; see the notes after them."], "molecules_in_the_cell": 1, "molecules_per_nm2": 0.7, "height_Å": 4.3, "bonds_to_the_face": {"O–Si": {"for_each_molecule": 2.0, "mean_Å": 1.82}}, "hydrogen_bonds": {"the face's O–H to its O": {"for_each_molecule": 1.0, "mean_Å": 1.97}}, "share_of_the_face_hidden_from_above": 0.24, "widest_opening_from_above_Å": 8.0, "face's_protons_left_in_the_cell": {"O–H": 7}, "energy_of_adding_the_first_eV": {"r²SCAN+rVV10": -1.19, "rev-vdW-DF2": -1.0, "optB88-vdW": -1.19, "HSE06-D3(BJ)": -1.16, "ωB97M-V": -1.25, "spread": "0.25 eV (21%)"}, "notes_on_the_results": {"doubts": ["By r²SCAN+rVV10 this form wouldn't be taken up in 100 s at 100 Pa and then stay for a second, between 100 and 300 °C, so the layer may not form.", "The layer that we call full hides 24% of the face, not counting the face's own groups, and has an opening 8.0 Å wide. One more molecule can be added, and only our criterion on its energy stops the layer there."]}}}, "precursor_on_a_full_layer": {"Co(0001)": {"cell": "1.47 nm², with 168 atoms in the slab and its layer, 2×2 k-points and a cutoff of 540 eV", "not_searched": ["The clean face's reaction CoCp(CO)₂ → C₇H₄CoO₂* + H*, by C–H scission wasn't searched here."], "whole_molecule": {"held_by": "no bond or hydrogen bond, going by distances", "shortest_distances_Å": {"its Co to an inhibitor's H": 3.09}, "height_of_its_Co_above_the_undisturbed_layer's_highest_heavy_atom_Å": 2.9, "bader_charge_of_the_bound_molecule_e": 0.0, "binding_energy_eV": {"r²SCAN+rVV10": -0.57, "rev-vdW-DF2": -0.47, "optB88-vdW": -0.66, "spread": "0.19 eV (33%)"}, "vibrations": "estimated", "desorption": {"log10_prefactor_per_second_at_250_C": 17.2, "log10_rate_constant_per_second": {"r²SCAN+rVV10": [11.7, 12.8, "at once"], "rev-vdW-DF2": [12.9, "at once", "at once"], "optB88-vdW": [10.7, 11.9, 12.8], "spread": [2.2, null, null]}}}, "other_reactions": [{"equation": "CoCp(CO)₂ → Co(CO)₂* + C₅H₅*", "doubts": ["Its way in between the inhibitors wasn't followed all the way from the gas, and may have a higher point.", "Some of these results are doubtful; see the notes after them."], "r²SCAN+rVV10": {"reaction_energy_eV": 0.76}, "notes_on_the_results": {"doubts": ["Its saddle wasn't followed down to the reactants and the products.", "The search moved inhibitors by up to 3.1 Å across the face, and the energies include that. No barrier to those moves was calculated, so the layer may block more than this shows."]}}, {"equation": "[C₅H₇O₂]* + CoCp(CO)₂ → [C₅H₇O₂]Co(C₅H₅)(CO)* + CO, where the inhibitor's group is in square brackets", "r²SCAN+rVV10": {"reaction_energy_with_the_by_product_in_the_gas_eV": 1.78}, "notes_on_the_results": {"doubts": ["It rises to its products, with no saddle."]}}]}, "SiO₂": "It wasn't calculated, since this layer isn't shown to stay at any of these temperatures, by any of the methods."}, "precursor_on_a_layer_with_one_molecule_missing": {"Co(0001)": {"cell": "1.47 nm², with 154 atoms in the slab and its layer, 2×2 k-points and a cutoff of 540 eV", "not_searched": ["The clean face's reaction CoCp(CO)₂ → C₇H₄CoO₂* + H*, by C–H scission wasn't searched here."], "whole_molecule": {"held_by": "bonding of its C to the face's Co, bonding of its Co to the face's Co and bonding of its O to the face's Co", "shortest_distances_Å": {"its C to the face's Co": 1.92}, "height_of_its_Co_above_the_undisturbed_layer's_highest_heavy_atom_Å": -0.9, "bader_charge_of_the_bound_molecule_e": -1.29, "binding_energy_eV": {"r²SCAN+rVV10": -2.28, "rev-vdW-DF2": -2.11}, "vibrations": "estimated", "desorption": {"log10_prefactor_per_second_at_250_C": 19.6, "log10_rate_constant_per_second": {"r²SCAN+rVV10": [-7.0, -1.9, 1.6], "rev-vdW-DF2": [-4.9, -0.2, 2.9], "optB88-vdW": [-4.8, -0.1, 3.0], "spread": [2.2, 1.8, 1.4]}}}, "fastest_reaction_by_r²SCAN+rVV10_at_250_C": {"equation": "CoCp(CO)₂ → Co(C₅H₅)(CO)* + CO*", "doubts": ["Some of these results are doubtful; see the notes after them."], "sort": "scission of its Co–CO bond", "lengths_at_its_top_Å": {"Co–C, parting": 2.38}, "vibrations": "estimated", "log10_prefactor_per_second_at_250_C": 12.9, "notes_on_the_results": {"doubts": ["By r²SCAN+rVV10 at 250 °C its product mostly falls back, so its rate rests on the assumed further step, and would be higher if that is quicker, as when its parts move apart on the metal or one of them desorbs.", "Its saddle wasn't followed down to the reactants and the products.", "The search took the layer to a lower form. Relaxed alone in r²SCAN+rVV10, it lies 0.12 eV lower for the reaction's top, and that energy counts from it. No barrier to the layer's change was calculated."]}}, "other_reactions": [{"doubts": ["Its top is a structure with a sum of its reacting bonds' lengths held where, in DFT's own scan along that, the force on its spring changed sign.", "Some of these results are doubtful; see the notes after them."], "notes_on_the_results": {"doubts": ["Its top is a constrained structure, and no saddle.", "At 250 °C its product mostly falls back.", "Other bonds changed too, or an inhibitor was pushed up, and the energies include that."]}}]}, "SiO₂": "It wasn't calculated, since this layer isn't shown to stay at any of these temperatures, by any of the methods."}, "comparison": {"about": "These are calculated steps on ideal slabs, and no forecast of whether or where a film grows, even where the methods agree. A rule that we built on such steps called 22 of 50 published cases of selective deposition rightly (44%), where always saying “no selectivity” gets 25. What follows comes from the same states as the rates above. The precursor's uptake is how often an empty site gains it for at least a second. Where the bound molecule stays that long, every collision is assumed to count, less any that a calculated saddle before that state turns back. Otherwise it's the collisions times the chance of its likeliest reaction that leaves its central atom there. It has a range where a product can fall back or carry that atom off, or where the whole molecule, if it ignored its neighbours, would fill most sites but leaves within a second, as the further step that uses that state up takes a second or no time. Where r²SCAN+rVV10 has a by-product leave within that second, its calculated exit is the further step, and gives no range. By our own criterion the inhibitor stays where a lone molecule takes the layer's form within 100 s at 100 Pa, and then can't return to the gas within a second. A form that loses an H to a metal, or an acidic one to a bare metallic nitride's N or a metal's adsorbed O (whose hop to the metal is assumed), stays instead unless it's over 0.2 eV uphill in free energy, with that H adsorbed or gone as H₂ at 0.1 Pa, and always where we lack the H's energy. The layer is then taken to be complete, unless heat removes one of its molecules, or takes one over the top of a scission on a metal (other than a β hydrogen's), within a second, which may only thin it, and the precursor then has no rate. Nor has it where a form that wouldn't last crosses such a top, or loses one of two fragments other than H, sooner than it returns to the gas. Otherwise, where no form stays the surface is taken to be clean, though a few molecules may still break there, and where only another form does, whose layer wasn't calculated, the precursor has no rate. A layer is full by our own cut-off on what a further molecule gains, and a missing molecule's site is as it was before the inhibitor came. Further bonds, cross-links and reactions of a molecule's leftover ligands are left out, and only a few sorts of loss were searched. A form that has given off a by-product is assumed not to return, though on a hydroxylated oxide it might, by taking a neighbouring OH's proton.", "the_inhibitor's_fate": {"Co(0001)": {"note": "These leave out its decomposition, which has no calculated rate.", "r²SCAN+rVV10": ["stays unless it decomposes", "stays unless it decomposes", "stays unless it decomposes"], "rev-vdW-DF2": ["stays unless it decomposes", "stays but may not fill its layer", "stays but may not fill its layer"], "optB88-vdW": ["stays unless it decomposes", "stays unless it decomposes", "stays but may not fill its layer"]}, "SiO₂": {"r²SCAN+rVV10": ["reacts too slowly to stay", "doesn't stay", "doesn't stay"], "rev-vdW-DF2": ["reacts too slowly to stay", "doesn't stay", "doesn't stay"], "optB88-vdW": ["reacts too slowly to stay", "doesn't stay", "doesn't stay"], "HSE06-D3(BJ)": ["reacts too slowly to stay", "doesn't stay", "doesn't stay"], "ωB97M-V": ["reacts too slowly to stay", "reacts too slowly to stay", "doesn't stay"]}}, "log10_of_the_precursor's_uptake_on_Co(0001)_over_that_on_SiO₂": {"without the inhibitor": {"rev-vdW-DF2": [18.4, 15.8, 13.9], "optB88-vdW": [14.1, 12.3, 11.0]}}, "at_250_C": {"the inhibitor": "By r²SCAN+rVV10, on Co(0001) the inhibitor stays unless it decomposes, and on SiO₂ it doesn't stay. On Co(0001) no rate is given for the layer's loss by heat. On SiO₂ the inhibitor would react in about 10^3.6 s, so a longer dose or a slightly lower barrier would leave some of it. The film's own surface is like Co(0001), so in this model further doses of the inhibitor would fare on the film as they do there.", "without the inhibitor": "By r²SCAN+rVV10, on Co(0001) the precursor binds by 2.7 eV and stays, and is assumed to be taken up at every collision, which is an upper limit, as any barrier on its way in is left out. On SiO₂ the precursor is taken up by reacting (O–H* + CoCp(CO)₂ → O–Co(CO)₂* + CpH), at under 10^-10 s⁻¹. On SiO₂ that reaction may have an easier way than the one that is given, so the rate may be too low. Its calculated uptake is at least tenfold faster on Co(0001) by all 3 methods."}}, "run_times": {"about": "Measured hours of all the calculations that this pair draws on, most of which other records share. A card is a GPU.", "programs": ["dft", "dft", "PET-MAD-S 1.6.0", "PET-OMat-S 1.0.0", "dft-python", "simple-dftd3 1.7"], "r²SCAN+rVV10": {"core_hours": 4755.37}, "rev-vdW-DF2": {"core_hours": 164.55}, "optB88-vdW": {"core_hours": 150.18}, "HSE06-D3(BJ)": {"core_hours": 21.44, "card_hours": 0.1}, "ωB97M-V": {"core_hours": 174.0, "card_hours": 0.22}, "searches, and other runs": {"core_hours": 752.09, "card_hours": 0.35}}}